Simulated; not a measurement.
{"formula": "AgGaSiSe4", "space_group": "I-4", "property": "point defect", "of": {"defect": "interstitial H"}, "method": {"name": "r²SCAN+rVV10 supercell at one k-point, searched from several starting structures in PBEsol, corrected for its size, and set against HSE06's band edges", "program": "VASP 6.6.1, with our DFT code for the band edges and the permittivity, and pydefect 0.10.1 for the correction", "known_error": "Hydrogen's levels were 0.07 eV from measured ones on average in eight semiconductors; formation energies were 0.5 eV off for Schottky and Frenkel pairs, nearly all in halides, and a like calculation of neutral oxygen vacancies was 0.8 eV off."}, "notes": ["Charges from +1 to −1 were calculated, in a supercell of 56 atoms whose images lie 11.5 Å apart. There, at one mean-value k-point, away from Γ, VASP relaxed ten defect structures with PBEsol, and then, with r²SCAN+rVV10, the best at each charge that the defect held. A relaxation stops, often at its first step in the second functional, once it is predicted to gain under 4 meV more in the first or 8 meV in the second, and that gain is counted. One that runs out of steps may have up to 50 meV left. The size correction (after Kumagai and Oba) uses a static permittivity of 9.3 to 10.0 by axis.", "H₂ is taken as no richer than at 1000 K and 1 bar, and all else is at 0 K.", "Only its likeliest places were calculated, so a lower one may have been missed. Only the nearest neighbours are listed, so longer bonds may be left out. HSE06 often makes so wide a gap too narrow, by a few tenths of an eV or, in the widest, by over 2 eV, so levels may lie further from one edge or both than is given, and one just inside the true gap may be missed. The edges' error also passes into the formation energies of charged states, and of those with a shallow or localised carrier.", "The remaining notes are on the crystal's structure and ground state.", "r²SCAN+rVV10 puts Cu's and Ag's filled d levels too high, so such a compound's gap is typically 0.6 to 1.1 eV too narrow, and can close."], "structure": {"cell": {"a": 5.749, "c": 10.253}, "sites": [["Ag", "2a", 0, 0, 0], ["Ga", "2c", 0, 0.5, 0.25], ["Si", "2b", 0, 0, 0.5], ["Se", "8g", 0.2146, 0.2336, 0.6346]], "relaxed_in": "r²SCAN+rVV10", "starting_structure": "a guess, made by putting other elements into a structure that a learned potential had relaxed, and scaling its cell"}, "values": {"host_band_gap_eV": 2.64, "stable_charges": [1, -1], "transition_levels": [{"charges": "+1/-1", "above_valence_band_eV": 1.43, "below_conduction_band_eV": 1.22}], "formation_energy_with_fermi_level_at_valence_band_top_eV": {"+1": 0.46, "0": 2.55, "-1": 3.32}, "formation_energy_with_fermi_level_in_mid_gap_eV": 1.79, "growth_for_these_energies": {"favours_the_defect": "most", "chemical_potentials_from_elements_at_0_K_eV": {"H": -0.71}, "in_equilibrium_with": ["H₂ gas at 1000 K and 1 bar"]}}, "ground_state": {"method": "r²SCAN+rVV10", "program": "our DFT code", "energy_above_hull_meV_per_atom": 0, "magnetic_order": "none"}, "notes_on_the_results": {"notes": ["Aligned by the mean electrostatic potential, HSE06's valence-band top lies 0.38 eV below r²SCAN+rVV10's, and its conduction-band bottom 0.24 eV above r²SCAN+rVV10's, whose gap is 2.02 eV with the supercell's settings. Unless it is said below, a deep level stays put while those edges move, so its depth changes by that edge's shift.", "The level (+1/−1) takes more than one electron at once (negative U), and there the charge 0 lies 0.66 eV higher.", "At a charge of +1, it has 1 Se at 1.49 Å. At a charge of −1, it has 1 Si at 1.49 Å."]}, "run_times": {"this_property": ["Our DFT code, r²SCAN single point, 2 runs (7 atoms): 9 s (4×4×4 k-mesh) and 13 s (245 k-points) on 4 vCPUs (AMD EPYC).", "Our DFT code, r²SCAN single point with band energies, 2 runs (7 atoms, 4×4×4 k-mesh): 8 s (bands at 13 k-points) and 14 s (bands at 63 k-points) on 4 vCPUs (AMD EPYC).", "Our DFT code, HSE06 single point with band energies (7 atoms, 4×4×4 k-mesh, bands at 3 k-points): 2.2 min on 16 vCPUs (Intel Xeon).", "Our DFT code, r²SCAN single point with band energies (7 atoms, 5×5×5 k-mesh, bands at 4 k-points): 14 s on 4 vCPUs (Intel Xeon).", "Our DFT code, r²SCAN DFPT Γ-point phonons, permittivity and Born charges with their ground state (7 atoms, 5×5×5 k-mesh, further k-points of its own for the field's response): 51 s on 16 vCPUs (Intel Xeon).", "pydefect, finite-size charge corrections, 13 runs: 2 to 4 s each on 4 vCPUs, summing to 33 s.", "Its runs, timed or not, include those on the perfect crystal, and any on an element, but not those behind its hull of competing phases."]}}